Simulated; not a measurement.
{"material": "amorphous SiO₂/largely crystalline HfO₂ with an oxide layer of 75% B and 25% Li", "family": "dipole layers between amorphous silica and largely crystalline hafnia", "design": {"dopant": "Li", "codopant": "B", "share": 75}, "added_cations_1e14_per_cm2": {"B": 5.44, "Li": 1.81}, "method": "Learned potentials made this structure. NEP89 quenched the two films, and PET-MAD relaxed them, and then, with every mass set to 25 u, melted the middle of the stack at 5000 K, held it at 3200 K for 4.5 ps, cooled it to 1400 K in 9 ps and then to 100 K, and relaxed it. r²SCAN at 500 eV (PAW, Γ point, dipole correction) then relaxed it for up to 12 steps, towards 0.12 eV/Å. Atoms tagged 0 stayed where the potentials put them, and those tagged 2 moved as one body. The undoped stacks' and crystalline oxides' values were calculated beforehand in the DFT code, with the same PAW files. A threshold shift is the vacuum step of a blank, which is the same stack with a layer of HfO₂, less this stack's.", "check_against_measurements": "This method missed its check: for six elements, differences between mean shifts were 0.32 V off, where 0.25 was allowed and predicting no change gives 0.44. That supports a large change's direction, and not its size. The other quantities are unchecked. No measured shift was compared for B. No measured shift was compared for Li.", "limits": "There is no silicon channel, gate metal or fixed charge, and the layer was put at the interface by hand. The potentials have no explicit long-range electrostatics. PET-MAD's energies favour large dipoles more than r²SCAN's do, so it probably exaggerates differences between layers. The slab's free faces can set its gap. The melt's height is fixed by an assumed volume for each oxide, which the added thickness mostly repeats.", "note": "This is one small glass. Its step scatters from glass to glass by 0.6 to 1.2 V, depending on the layer, so only the mean of many is a prediction. A state's shares are as the DFT code divides it among the atoms, and another division would give other shares.", "zero_of_the_shifts": "The blank only adds HfO₂ to HfO₂, which should shift nothing, yet its vacuum step lies 0.26 ± 0.05 V from that of the stack with no layer, for an unknown cause. So the zero of these shifts is unsure by about that much, and those from the blank were mostly more negative than the measured ones.", "threshold_shift_of_all_cells_V": {"mean": -0.619, "standard_error": 0.096, "cells": 128, "mean_from_the_stack_with_no_layer": -0.355}, "r2SCAN": {"vacuum_step_hafnia_less_silica_eV": 0.14, "slab_gap_eV": 3.981, "highest_filled_state_shares": {"O": 0.94, "Si": 0.0, "Hf": 0.03, "B": 0.02, "Li": 0.0}, "lowest_empty_state_shares": {"O": 0.71, "Si": 0.27, "Hf": 0.0, "B": 0.01, "Li": 0.0}, "threshold_shift_V": -1.416, "largest_force_left_eV_per_angstrom": 0.071, "dopants": {"B": {"effective_coordination_number": 2.78, "oxygen_bond_angstrom": 1.348, "share_of_its_oxygens_on_Si": 0.4, "share_of_its_oxygens_on_Hf": 0.47}, "Li": {"effective_coordination_number": 4.16, "oxygen_bond_angstrom": 2.031, "share_of_its_oxygens_on_Si": 0.44, "share_of_its_oxygens_on_Hf": 0.33}}, "Si_O_Si_bridges": 44, "oxygens_on_one_Si": 8, "O_O_bonds": 0}, "structure_from_the_learned_potentials": {"cell_angstrom": [10.5, 10.5, 28.0], "elements": "O O O O O O Si O Si Si Si O O O O O Si Si Si O O O O O O Si Si Si O O O Si O O O O Si O O O O Si O O O O Si Si O O Si Si O O Si O O O O O Si Si Si Si O O O Si O O O Si O O Hf O O Hf Hf Hf O O O Hf O O O O Hf O O O Hf O O Hf O O O O Hf O Hf O O Hf O O O O O O Hf Hf Hf O Hf Hf O O O Hf Hf O Hf O O O Hf O Hf O O O O O O O O Hf Hf O O Hf B Li O O O O B O O O O O B B O Li B B", "tags": "010001100100101110101101100111011110100001101111011100001100000110101010222211121121122122122121222111221222211122111111122211121211212121222211111111111111111111", "positions_angstrom": [[2.609, 7.785, 8.051], [8.632, 3.565, 12.31], [5.663, 5.964, 8.268], [4.306, 8.141, 6.103], [8.296, 1.01, 5.94], [7.124, 7.42, 12.164], [8.373, 10.346, 10.819], [8.242, 5.737, 7.263], [5.286, 4.387, 8.202], [9.842, 4.395, 11.637], [10.488, 8.053, 6.217], [6.395, 3.799, 7.192], [3.308, 1.755, 15.93], [2.153, 3.563, 5.483], [4.829, 4.089, 9.765], [1.254, 9.756, 9.258], [3.472, 4.605, 10.514], [8.825, 5.439, 5.777], [1.281, 8.197, 8.835], [3.838, 4.085, 7.54], [5.302, 0.804, 10.351], [3.251, 3.951, 11.978], [0.274, 1.742, 5.773], [6.686, 4.357, 14.06], [5.294, 0.524, 13.064], [6.728, 1.001, 6.27], [0.624, 3.317, 6.017], [5.9, 10.311, 14.41], [7.715, 6.862, 9.58], [9.756, 0.57, 10.449], [6.477, 1.127, 7.898], [5.966, 0.094, 9.043], [0.7, 4.417, 12.533], [7.354, 9.887, 9.618], [5.998, 2.808, 12.044], [6.797, 8.0, 7.287], [0.907, 3.458, 9.143], [1.538, 8.068, 5.699], [9.853, 0.628, 7.967], [2.889, 5.972, 6.028], [6.051, 10.086, 5.846], [2.205, 4.287, 13.19], [1.244, 1.88, 9.341], [4.785, 4.361, 5.123], [7.154, 9.383, 13.917], [2.174, 4.307, 9.61], [5.968, 1.24, 11.801], [0.316, 0.574, 9.247], [9.567, 6.902, 5.479], [10.171, 3.867, 10.126], [8.032, 8.457, 12.999], [7.705, 6.345, 11.109], [9.976, 4.324, 5.447], [4.895, 9.647, 8.167], [7.15, 6.618, 8.08], [6.222, 2.207, 5.286], [2.591, 5.742, 13.865], [1.213, 7.304, 10.182], [7.487, 4.775, 5.014], [0.604, 3.731, 7.571], [3.409, 4.463, 6.006], [5.507, 8.925, 6.849], [6.265, 3.812, 5.572], [7.026, 3.94, 12.56], [3.761, 4.085, 16.056], [0.049, 7.833, 7.869], [7.535, 0.817, 11.765], [2.859, 7.511, 6.467], [9.285, 5.964, 11.488], [9.984, 9.557, 5.868], [8.901, 9.12, 11.756], [9.77, 0.587, 6.36], [8.844, 3.585, 20.972], [1.851, 8.836, 20.979], [7.094, 10.249, 21.458], [3.594, 1.19, 22.986], [0.13, 10.067, 19.346], [3.626, 0.685, 17.564], [1.806, 3.586, 18.866], [5.346, 2.336, 22.56], [3.812, 7.361, 18.723], [8.773, 9.875, 17.265], [3.6, 8.881, 22.937], [10.354, 0.673, 17.666], [5.29, 1.793, 18.288], [1.847, 6.114, 21.17], [7.097, 6.44, 22.982], [5.674, 5.256, 17.209], [7.096, 4.999, 21.456], [1.847, 3.586, 20.975], [2.696, 1.903, 18.744], [5.349, 3.583, 20.973], [3.595, 10.248, 21.461], [7.062, 10.068, 19.351], [8.846, 8.834, 20.976], [5.545, 3.779, 18.619], [0.097, 6.44, 22.984], [5.344, 0.862, 21.172], [7.096, 1.191, 22.982], [8.97, 3.497, 15.134], [0.172, 6.095, 17.518], [7.109, 7.555, 18.629], [8.845, 2.337, 22.557], [3.597, 3.631, 22.931], [5.312, 9.888, 17.411], [1.848, 7.585, 22.562], [1.846, 0.863, 21.171], [0.095, 1.191, 22.984], [3.598, 6.438, 22.982], [10.09, 1.3, 15.621], [7.171, 4.545, 19.436], [3.683, 4.64, 19.092], [0.096, 10.25, 21.46], [3.596, 4.999, 21.456], [8.669, 8.693, 18.885], [10.232, 7.115, 15.794], [6.935, 0.84, 17.512], [3.591, 5.886, 17.142], [8.613, 1.553, 18.498], [3.529, 9.88, 19.325], [7.162, 3.1, 17.274], [5.347, 7.586, 22.558], [1.846, 2.336, 22.56], [0.095, 8.882, 22.935], [5.404, 8.565, 18.888], [0.214, 2.622, 18.049], [2.324, 3.191, 14.335], [8.846, 0.86, 21.169], [1.913, 8.63, 18.778], [5.344, 8.834, 20.973], [7.291, 4.762, 15.951], [1.91, 7.314, 17.194], [5.347, 6.111, 21.167], [0.06, 4.805, 19.353], [7.094, 8.882, 22.932], [6.501, 0.793, 15.521], [7.096, 3.633, 22.934], [2.753, 8.09, 14.358], [0.093, 3.633, 22.931], [0.096, 5.001, 21.457], [8.847, 7.586, 22.561], [8.847, 6.113, 21.17], [10.436, 7.589, 18.823], [8.858, 3.559, 18.722], [3.161, 3.03, 15.472], [1.283, 8.385, 15.782], [4.391, 7.206, 15.837], [9.289, 7.804, 13.79], [1.857, 7.384, 12.329], [1.731, 10.053, 17.277], [9.12, 7.123, 15.021], [3.328, 6.24, 10.784], [4.665, 9.361, 14.845], [6.796, 5.066, 11.384], [7.945, 6.551, 15.296], [1.726, 4.857, 17.293], [2.203, 6.944, 11.07], [2.439, 7.04, 13.549], [8.948, 5.03, 17.283], [10.394, 7.63, 12.011], [9.55, 2.412, 15.338], [4.009, 8.198, 15.053]]}, "structure_after_r2SCAN": {"cell_angstrom": [10.5, 10.5, 28.0], "elements": "O O O O O O Si O Si Si Si O O O O O Si Si Si O O O O O O Si Si Si O O O Si O O O O Si O O O O Si O O O O Si Si O O Si Si O O Si O O O O O Si Si Si Si O O O Si O O O Si O O Hf O O Hf Hf Hf O O O Hf O O O O Hf O O O Hf O O Hf O O O O Hf O Hf O O Hf O O O O O O Hf Hf Hf O Hf Hf O O O Hf Hf O Hf O O O Hf O Hf O O O O O O O O Hf Hf O O Hf B Li O O O O B O O O O O B B O Li B B", "tags": "010001100100101110101101100111011110100001101111011100001100000110101010222211121121122122122121222111221222211122111111122211121211212121222211111111111111111111", "positions_angstrom": [[2.609, 7.785, 8.051], [8.643, 3.35, 12.229], [5.663, 5.964, 8.268], [4.306, 8.141, 6.103], [8.296, 1.01, 5.94], [7.15, 7.194, 12.158], [8.37, 10.226, 10.815], [8.242, 5.737, 7.263], [5.286, 4.387, 8.202], [9.859, 4.206, 11.617], [10.488, 8.053, 6.217], [6.395, 3.799, 7.192], [3.433, 1.38, 15.76], [2.153, 3.563, 5.483], [4.842, 4.038, 9.745], [1.252, 9.721, 9.257], [3.483, 4.526, 10.504], [8.825, 5.439, 5.777], [1.282, 8.166, 8.849], [3.838, 4.085, 7.54], [5.296, 0.714, 10.342], [3.276, 3.828, 11.94], [0.274, 1.742, 5.773], [6.749, 4.206, 13.972], [5.252, 0.32, 13.022], [6.728, 1.001, 6.27], [0.624, 3.317, 6.017], [5.874, 10.086, 14.353], [7.744, 6.789, 9.577], [9.748, 0.474, 10.459], [6.477, 1.127, 7.898], [5.984, 0.066, 9.033], [0.71, 4.136, 12.509], [7.372, 9.838, 9.567], [5.978, 2.656, 12.026], [6.797, 8.0, 7.287], [0.919, 3.392, 9.128], [1.538, 8.068, 5.699], [9.853, 0.628, 7.967], [2.889, 5.972, 6.028], [6.051, 10.086, 5.846], [2.216, 4.022, 13.17], [1.26, 1.815, 9.315], [4.785, 4.361, 5.123], [7.13, 9.181, 13.84], [2.178, 4.241, 9.603], [5.951, 1.088, 11.809], [0.304, 0.528, 9.257], [9.567, 6.902, 5.479], [10.16, 3.748, 10.081], [8.043, 8.266, 12.962], [7.754, 6.169, 11.073], [9.976, 4.324, 5.447], [4.895, 9.647, 8.167], [7.15, 6.618, 8.08], [6.222, 2.207, 5.286], [2.538, 5.457, 13.915], [1.226, 7.264, 10.183], [7.487, 4.775, 5.014], [0.604, 3.731, 7.571], [3.409, 4.463, 6.006], [5.507, 8.925, 6.849], [6.265, 3.812, 5.572], [7.056, 3.764, 12.483], [3.894, 3.71, 15.932], [0.049, 7.833, 7.869], [7.516, 0.66, 11.778], [2.859, 7.511, 6.467], [9.326, 5.786, 11.478], [9.984, 9.557, 5.868], [8.872, 8.948, 11.691], [9.77, 0.587, 6.36], [8.962, 3.208, 20.824], [1.969, 8.459, 20.831], [7.212, 9.872, 21.309], [3.712, 0.813, 22.838], [0.252, 9.72, 19.187], [3.745, 0.317, 17.412], [1.915, 3.228, 18.718], [5.464, 1.96, 22.412], [3.941, 7.0, 18.573], [8.9, 9.539, 17.113], [3.718, 8.504, 22.789], [10.475, 0.337, 17.52], [5.382, 1.443, 18.163], [1.965, 5.737, 21.021], [7.215, 6.063, 22.833], [5.775, 4.939, 17.097], [7.214, 4.622, 21.308], [1.965, 3.209, 20.826], [2.759, 1.525, 18.546], [5.467, 3.206, 20.825], [3.714, 9.872, 21.312], [7.18, 9.715, 19.202], [8.964, 8.456, 20.827], [5.65, 3.428, 18.495], [0.216, 6.063, 22.835], [5.463, 0.485, 21.023], [7.214, 0.814, 22.834], [9.02, 3.16, 14.988], [0.293, 5.742, 17.363], [7.242, 7.208, 18.478], [8.963, 1.96, 22.409], [3.716, 3.254, 22.783], [5.454, 9.533, 17.276], [1.966, 7.208, 22.413], [1.965, 0.486, 21.023], [0.214, 0.814, 22.836], [3.716, 6.061, 22.834], [10.166, 0.973, 15.474], [7.284, 4.204, 19.286], [3.783, 4.27, 18.948], [0.214, 9.873, 21.312], [3.715, 4.622, 21.307], [8.788, 8.352, 18.74], [10.376, 6.777, 15.621], [7.039, 0.505, 17.399], [3.696, 5.538, 16.998], [8.731, 1.209, 18.363], [3.646, 9.518, 19.163], [7.263, 2.775, 17.159], [5.465, 7.209, 22.409], [1.964, 1.959, 22.411], [0.214, 8.505, 22.787], [5.535, 8.201, 18.746], [0.31, 2.287, 17.888], [2.392, 2.861, 14.235], [8.964, 0.484, 21.021], [2.029, 8.276, 18.639], [5.463, 8.457, 20.824], [7.392, 4.483, 15.877], [2.027, 6.96, 17.06], [5.465, 5.734, 21.019], [0.178, 4.456, 19.193], [7.212, 8.505, 22.784], [6.51, 0.574, 15.431], [7.214, 3.256, 22.785], [2.791, 7.821, 14.284], [0.211, 3.256, 22.782], [0.214, 4.624, 21.308], [8.965, 7.209, 22.412], [8.965, 5.736, 21.021], [10.539, 7.237, 18.658], [8.97, 3.213, 18.591], [3.278, 2.667, 15.344], [1.368, 8.143, 15.731], [4.482, 6.88, 15.68], [9.325, 7.649, 13.737], [1.77, 7.056, 12.349], [1.842, 9.676, 17.111], [9.216, 6.866, 14.928], [3.335, 6.159, 10.749], [4.666, 9.106, 14.783], [6.863, 4.864, 11.266], [8.048, 6.293, 15.216], [1.842, 4.498, 17.134], [2.179, 6.802, 11.067], [2.403, 6.744, 13.558], [9.066, 4.69, 17.14], [10.392, 7.483, 12.029], [9.606, 2.079, 15.203], [4.061, 7.903, 14.961]]}, "run_times": ["melt and quench of 2 cells with the learned potential PET-MAD, 64 runs (162 atoms): 2,270 to 5,914 s each on 4 vCPUs (AMD EPYC, Intel Xeon).", "r²SCAN relaxation, 128 runs (162 atoms): 100 to 643 s each on 16 vCPUs (AMD EPYC, Intel Xeon).", "HSE06 single point, 4 runs (162 atoms): 391 to 588 s each on 16 vCPUs (AMD EPYC)."]}